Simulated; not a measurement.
{"formula": "CuMg2GeSe4", "space_group": "I-42m", "property": "electric field gradients and quadrupole couplings", "method": {"name": "r²SCAN+rVV10", "program": "dft", "known_error": "In our tests on 74 crystals, 83 quadrupole couplings of various elements lay typically 10% from the measured ones, and within 25% four times in five, though small ones can be far off."}, "notes": ["The gradients are for atoms at rest. Vzz is the tensor's principal value of largest size. A coupling is the size of eQVzz/h, for the isotope's tabulated quadrupole moment Q (Stone, IAEA, INDC(NDS)-0833, 2021)."], "caution": "Some of these results are doubtful; see the notes after them.", "values": {"sites": {"Cu": {"Vzz_1e21_V_per_m2": 1.93, "asymmetry": 0.0, "Vzz_axis": "along c", "isotope": "63Cu", "quadrupole_coupling_size_MHz": 10.2, "highest_NQR_line_MHz": 5.12}, "Mg": {"Vzz_1e21_V_per_m2": -0.12, "asymmetry": 0.0, "isotope": "25Mg", "quadrupole_coupling_size_MHz": 0.564, "highest_NQR_line_MHz": 0.169}, "Ge": {"Vzz_1e21_V_per_m2": -0.1, "asymmetry": 0.0, "isotope": "73Ge", "quadrupole_coupling_size_MHz": 0.487, "highest_NQR_line_MHz": 0.081}, "Se": {"Vzz_1e21_V_per_m2": 21.9, "asymmetry": 0.18}}}, "structure": {"cell": {"a": 5.86, "c": 11.518}, "sites": [["Cu", "2a", 0, 0, 0], ["Mg", "4d", 0, 0.5, 0.25], ["Ge", "2b", 0, 0, 0.5], ["Se", "8i", 0.2389, 0.2389, 0.1191]], "relaxed_in": "r²SCAN+rVV10", "starting_structure": "a calculated one from the Alexandria database"}, "ground_state": {"method": "r²SCAN+rVV10", "program": "dft", "energy_above_hull_meV_per_atom": 132, "magnetic_order": "none"}, "notes_on_the_results": {"notes": ["By Löwdin's projections, Cu's d orbitals hold 9.80 electrons, and dxy + dx²−y² − (dxz + dyz)/2 − dz² is +0.04, with z along the axis of Vzz. These counts move charge from anions to cations, so they compare only between sites with like neighbours, and to about 0.03 electron. A positive imbalance makes Vzz more positive, but uneven p orbitals, which aren't counted, often outweigh it.", "At Mg, Ge and Se, a coarser mesh of k-points may change the gradient by up to a quarter, or by 0.04 × 10²¹ V/m² where it is small."]}, "run_times": {"this_property": ["r²SCAN+rVV10 single point with electric field gradients, 2 runs (8 atoms): 17 s (972 k-points) and 25 s (2,025 k-points) on 16 vCPUs (AMD EPYC).", "r²SCAN+rVV10 single point (8 atoms, 432 k-points): 45 s on 4 vCPUs (AMD EPYC).", "Together these used 14 vCPU-minutes."]}}